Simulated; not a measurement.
{"material": "amorphous Ta₀.₆Si₀.₄O₂.₃ on monolayer MoTe₂", "family": "amorphous insulators on monolayer channels", "design": {"channel": "MoTe2", "host": "Ta", "guest": "Si", "share": 0.4, "nitrogen": 0}, "what": "one cell of amorphous Ta₀.₆Si₀.₄O₂.₃", "formula": "Ta18O69Si12", "method": "Quenched from the melt with the learned potential PET-MAD, which also gave the vibrations, and relaxed with its cell in r²SCAN (our DFT code). The gap with vibrations is from one snapshot, so its difference from the gap at rest is noisy. A gap is at Γ. It passes over one filled level for every 20 anions, and up to as many empty ones that are spread over fewer than ten atoms. The optical permittivity is from r²SCAN in VASP.", "check_against_measurements": {"summary": "This method failed its check, against 20 barriers for holes by photoemission on MoS₂ and WS₂ of one or more layers. A change of insulator was 1.31 eV off (root mean square), where 0.5 was allowed and predicting no change gives 1.28. The values were 1.0 eV off, and the worst, one each of TiO₂ and ZnO, 2.5 eV. Three changes of channel on silica were 0.95 eV off, against 0.57. Six conduction edges by internal photoemission were from 0.4 eV too low to 1.4 eV too high. These figures are from before hydrogen was tethered to the anions in the melt. The channel's gap, which the barrier for electrons subtracts, is unchecked, as are the density, the permittivity and the bonds.", "properties": {}}, "caveats": ["By our own rule, a cell is partly crystallised if its cations' strongest Bragg peak is over half a perfect crystal's. Glassy ones have 0.15 to 0.4 of it, and some lie between.", "The hybrid's gaps of these glasses can miss those of real films by about 2 eV either way. Silica's is 9.9 eV against a measured 8.9 (Afanas'ev and Stesmans, 2000)."], "quench_ps": 14.1, "partly_crystallised": false, "density_g_cm3": 5.006, "optical_permittivity_zz": 3.123, "gap_ev": {"r2scan": 4.195, "hse06": 5.314, "dielectric_dependent_pbe0": 6.765, "dielectric_dependent_pbe0_with_vibrations": 6.264}, "cations": {"Si": {"anions_around": 4.0, "median_bond_angstrom": 1.616}, "Ta": {"anions_around": 5.222, "median_bond_angstrom": 1.939}}, "largest_force_left_ev_angstrom": 0.044, "structure_from_learned_potential": {"lattice_angstrom": [[11.533, 0.0, 0.0], [0.0, 11.533, 0.0], [0.0, 0.0, 11.533]], "sites_fractional": [["O", 0.0119, 0.1927, 0.9907], ["Ta", 0.7923, 0.774, 0.8881], ["O", 0.8842, 0.2184, 0.4982], ["O", 0.7257, 0.7291, 0.1935], ["Ta", 0.7619, 0.0732, 0.1822], ["O", 0.4666, 0.3647, 0.3476], ["O", 0.4412, 0.2231, 0.1523], ["Ta", 0.1157, 0.4477, 0.6561], ["O", 0.0509, 0.0028, 0.8538], ["O", 0.8359, 0.9877, 0.5844], ["Si", 0.3757, 0.928, 0.9709], ["O", 0.8375, 0.9317, 0.8621], ["O", 0.6994, 0.3823, 0.4208], ["O", 0.5305, 0.5593, 0.6768], ["O", 0.8583, 0.8006, 0.0361], ["Si", 0.4242, 0.4825, 0.2842], ["Si", 0.5605, 0.9023, 0.7909], ["Ta", 0.7195, 0.2213, 0.4485], ["O", 0.4236, 0.9135, 0.1], ["Ta", 0.4267, 0.3396, 0.0344], ["O", 0.59, 0.1837, 0.796], ["O", 0.0695, 0.3695, 0.1862], ["O", 0.3358, 0.1597, 0.4644], ["Si", 0.0164, 0.1784, 0.4715], ["O", 0.1489, 0.8473, 0.3072], ["O", 0.8112, 0.0764, 0.0274], ["O", 0.6742, 0.179, 0.5958], ["O", 0.4079, 0.2398, 0.9025], ["O", 0.2633, 0.0105, 0.9515], ["O", 0.6466, 0.9866, 0.7218], ["O", 0.0105, 0.0483, 0.407], ["O", 0.7793, 0.0893, 0.3548], ["Si", 0.8577, 0.7161, 0.1487], ["O", 0.7422, 0.236, 0.1773], ["O", 0.9476, 0.8037, 0.4591], ["O", 0.2938, 0.5157, 0.3208], ["O", 0.7609, 0.6142, 0.9408], ["O", 0.5176, 0.8228, 0.2866], ["O", 0.6357, 0.7956, 0.8436], ["O", 0.265, 0.2892, 0.2865], ["Ta", 0.1212, 0.2439, 0.1011], ["Si", 0.4914, 0.9432, 0.2174], ["Si", 0.8575, 0.5261, 0.9942], ["O", 0.8974, 0.7122, 0.7804], ["O", 0.4232, 0.4764, 0.9101], ["O", 0.1448, 0.7066, 0.5135], ["Ta", 0.1576, 0.8783, 0.9029], ["O", 0.1674, 0.4393, 0.5025], ["Ta", 0.8711, 0.9525, 0.4432], ["Ta", 0.2672, 0.0896, 0.5843], ["O", 0.4738, 0.8383, 0.6993], ["O", 0.4572, 0.3424, 0.7031], ["O", 0.4257, 0.4664, 0.1449], ["O", 0.5946, 0.3358, 0.0263], ["O", 0.8172, 0.1469, 0.7798], ["O", 0.9037, 0.9846, 0.2117], ["O", 0.2509, 0.3081, 0.0381], ["Ta", 0.5002, 0.7039, 0.608], ["Si", 0.0098, 0.6401, 0.8297], ["O", 0.3807, 0.7317, 0.5064], ["O", 0.2473, 0.4152, 0.7466], ["O", 0.0783, 0.5984, 0.7154], ["Si", 0.708, 0.3541, 0.1041], ["O", 0.0908, 0.8978, 0.0666], ["O", 0.5386, 0.5636, 0.3293], ["O", 0.0661, 0.5644, 0.3334], ["O", 0.5754, 0.1824, 0.3792], ["Si", 0.6901, 0.1203, 0.7224], ["O", 0.4193, 0.037, 0.2889], ["O", 0.485, 0.9647, 0.8893], ["O", 0.3706, 0.1298, 0.7052], ["O", 0.0667, 0.2788, 0.3916], ["O", 0.1343, 0.1006, 0.1894], ["O", 0.1764, 0.8444, 0.7389], ["Ta", 0.3974, 0.4867, 0.7568], ["O", 0.7434, 0.6006, 0.3745], ["Ta", 0.1574, 0.4096, 0.3356], ["O", 0.3106, 0.8084, 0.9311], ["Ta", 0.4177, 0.2069, 0.3147], ["O", 0.8951, 0.5851, 0.1169], ["O", 0.114, 0.1487, 0.5761], ["O", 0.9574, 0.7645, 0.2355], ["O", 0.0062, 0.3486, 0.685], ["O", 0.3261, 0.6423, 0.7005], ["Ta", 0.2489, 0.7675, 0.6149], ["Ta", 0.9111, 0.0768, 0.8943], ["Ta", 0.0652, 0.9543, 0.2094], ["Si", 0.4572, 0.221, 0.7756], ["O", 0.7397, 0.8711, 0.3754], ["Si", 0.6685, 0.4904, 0.3355], ["O", 0.2721, 0.9318, 0.5577], ["O", 0.6884, 0.4503, 0.2034], ["O", 0.6206, 0.9971, 0.1778], ["O", 0.6216, 0.7339, 0.5128], ["O", 0.0807, 0.7279, 0.9116], ["Ta", 0.057, 0.7218, 0.3683], ["O", 0.8136, 0.3954, 0.0203], ["Ta", 0.6527, 0.7434, 0.3425], ["O", 0.9665, 0.5275, 0.9038]]}, "structure_after_r2scan": {"lattice_angstrom": [[11.598, -0.084, -0.422], [-0.084, 11.261, 0.15], [-0.422, 0.15, 11.949]], "sites_fractional": [["O", 0.0217, 0.1886, 0.0185], ["Ta", 0.7906, 0.7819, 0.8886], ["O", 0.8963, 0.2203, 0.5106], ["O", 0.7319, 0.6963, 0.1924], ["Ta", 0.765, 0.0646, 0.1757], ["O", 0.4676, 0.3392, 0.3486], ["O", 0.4454, 0.2212, 0.1587], ["Ta", 0.1146, 0.4538, 0.6503], ["O", 0.0544, 0.0246, 0.8512], ["O", 0.7825, 0.0132, 0.5261], ["Si", 0.3704, 0.9245, 0.9516], ["O", 0.8534, 0.9362, 0.8682], ["O", 0.7069, 0.3506, 0.4158], ["O", 0.5094, 0.6076, 0.7025], ["O", 0.8453, 0.8005, 0.0413], ["Si", 0.4293, 0.4641, 0.2885], ["Si", 0.5658, 0.9245, 0.7897], ["Ta", 0.7329, 0.1906, 0.4709], ["O", 0.4315, 0.9006, 0.0739], ["Ta", 0.4178, 0.3409, 0.042], ["O", 0.6005, 0.2266, 0.8107], ["O", 0.0771, 0.3795, 0.1916], ["O", 0.3445, 0.1407, 0.4511], ["Si", 0.0245, 0.1805, 0.483], ["O", 0.15, 0.836, 0.3062], ["O", 0.8351, 0.0536, 0.0414], ["O", 0.6911, 0.2058, 0.6193], ["O", 0.4086, 0.2489, 0.9052], ["O", 0.2598, 0.0102, 0.9435], ["O", 0.6578, 0.0223, 0.7547], ["O", 0.01, 0.0432, 0.4409], ["O", 0.7922, 0.1048, 0.335], ["Si", 0.8567, 0.7018, 0.1418], ["O", 0.7255, 0.2205, 0.1448], ["O", 0.9396, 0.8011, 0.4426], ["O", 0.3074, 0.4986, 0.3361], ["O", 0.7556, 0.6153, 0.9359], ["O", 0.5218, 0.7938, 0.2567], ["O", 0.6336, 0.8145, 0.8525], ["O", 0.2528, 0.271, 0.2736], ["Ta", 0.1393, 0.2457, 0.1327], ["Si", 0.4987, 0.9218, 0.1934], ["Si", 0.8531, 0.522, 0.9833], ["O", 0.8728, 0.713, 0.7747], ["O", 0.403, 0.4927, 0.9284], ["O", 0.1334, 0.7068, 0.5191], ["Ta", 0.1441, 0.8816, 0.8929], ["O", 0.1706, 0.4335, 0.5056], ["Ta", 0.8664, 0.9547, 0.4179], ["Ta", 0.2873, 0.1046, 0.5851], ["O", 0.5096, 0.8736, 0.6719], ["O", 0.4584, 0.3819, 0.7246], ["O", 0.4137, 0.4621, 0.1542], ["O", 0.5815, 0.3612, 0.0315], ["O", 0.8256, 0.1766, 0.8129], ["O", 0.91, 0.9736, 0.237], ["O", 0.2483, 0.3039, 0.0423], ["Ta", 0.5071, 0.7298, 0.5961], ["Si", 0.988, 0.6369, 0.8166], ["O", 0.3626, 0.7392, 0.5295], ["O", 0.2433, 0.4274, 0.7512], ["O", 0.0496, 0.5956, 0.7073], ["Si", 0.7045, 0.3562, 0.0991], ["O", 0.0808, 0.8937, 0.0504], ["O", 0.5532, 0.5386, 0.3241], ["O", 0.0718, 0.5578, 0.3384], ["O", 0.5801, 0.1473, 0.3948], ["Si", 0.6978, 0.1597, 0.7486], ["O", 0.4295, 0.0109, 0.2668], ["O", 0.4674, 0.968, 0.8662], ["O", 0.3926, 0.1615, 0.699], ["O", 0.0655, 0.2718, 0.3885], ["O", 0.1319, 0.0782, 0.1993], ["O", 0.1432, 0.8543, 0.7317], ["Ta", 0.3848, 0.5155, 0.779], ["O", 0.7544, 0.5828, 0.3821], ["Ta", 0.1627, 0.4045, 0.3428], ["O", 0.2968, 0.8059, 0.9112], ["Ta", 0.4341, 0.1765, 0.316], ["O", 0.9043, 0.5773, 0.1017], ["O", 0.1375, 0.1648, 0.578], ["O", 0.9613, 0.7528, 0.227], ["O", 0.0188, 0.34, 0.677], ["O", 0.2921, 0.6585, 0.7241], ["Ta", 0.2294, 0.7772, 0.6286], ["Ta", 0.9266, 0.088, 0.9139], ["Ta", 0.0614, 0.9309, 0.1952], ["Si", 0.4644, 0.2522, 0.7871], ["O", 0.7361, 0.8628, 0.3481], ["Si", 0.6843, 0.4674, 0.3365], ["O", 0.2807, 0.9421, 0.5904], ["O", 0.7097, 0.4354, 0.2098], ["O", 0.6249, 0.9822, 0.1639], ["O", 0.6097, 0.7225, 0.4863], ["O", 0.0632, 0.7274, 0.8973], ["Ta", 0.0539, 0.7167, 0.3701], ["O", 0.8035, 0.3915, 0.0148], ["Ta", 0.6577, 0.7217, 0.3289], ["O", 0.9509, 0.5208, 0.8921]]}, "run_times": ["r²SCAN and HSE06 on the channel in our DFT code, 2 runs (3 to 12 atoms): 17 to 235 s each on 16 vCPUs (AMD EPYC, Intel Xeon).", "melt, quench and vibrations of the glass with PET-MAD, 6 runs (99 atoms): 1,942 to 2,043 s each on 4 vCPUs (AMD EPYC).", "r²SCAN relaxation of the glass in our DFT code, 6 runs (99 atoms): 217 to 488 s each on 16 vCPUs (AMD EPYC, Intel Xeon).", "levels of the glass in our DFT code, once with HSE06 and twice with dielectric-dependent PBE0, 6 runs (99 atoms): 219 to 528 s each on 16 vCPUs (AMD EPYC, Intel Xeon).", "melt and quench of the film with PET-MAD, 16 runs (154 atoms): 1,973 to 4,379 s each on 4 vCPUs (AMD EPYC).", "relaxation of the sheet on the film with PET-MAD and D3, 16 runs (190 atoms): 399 to 1,083 s each on 4 vCPUs (AMD EPYC).", "r²SCAN+rVV10 relaxation of the stack in our DFT code, 16 runs (190 atoms): 108 to 1,097 s each on 16 vCPUs (AMD EPYC, Intel Xeon)."]}